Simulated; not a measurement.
{"formula": "NbNi4Pd", "space_group": "F-43m", "property": "magnetic moments under pressure", "method": {"name": "r²SCAN, from cells of slightly less and more volume with the shape and atoms relaxed, at 0 K", "program": "dft", "known_error": "In our tests of r²SCAN on three strongly magnetic metals, the net moment's fall with pressure was within 12% of the measured one in two of them, but three times too small in YFe₂, and in 29 crystals whose d ln m/d ln V was 1 or more, another meta-GGA found no magnetic order in half, and typically differed by a factor of two in the rest."}, "caution": "The crystal's structure or ground state is in some doubt; see the notes after the results.", "values": {"log_moment_slope_with_log_volume": 3.57, "hydrostatic_bulk_modulus_GPa": 231}, "structure": {"cell": {"a": 6.629}, "sites": [["Nb", "4a", 0, 0, 0], ["Ni", "16e", 0.6247, 0.6247, 0.6247], ["Pd", "4c", 0.25, 0.25, 0.25]], "relaxed_in": "r²SCAN", "starting_structure": "a calculated one from the Alexandria database"}, "ground_state": {"method": "r²SCAN", "program": "dft", "energy_above_hull_meV_per_atom": 0, "magnetic_order": "ferromagnetic", "kind_of_order_is_decided_in_this_method": false}, "notes_on_the_results": {"notes": ["With 2% less and more volume (steps of 0.02 in ln V), and the shape and atoms relaxed, in the same magnetic order, the pressure changes by +4.84 and −4.41 GPa, which is a bulk modulus of 231 GPa.", "The integral of the spin density's size, which is 0.22 μB per atom, changes by −7.72% when squeezed and by +6.58% when stretched, so d ln m/d ln V is 3.57. The net moment changes by −0.060 and +0.047 μB per formula unit.", "The remaining notes are on the crystal's structure and ground state.", "The magnetic order is undecided, since the lowest states are too close to rank with confidence. DFT often gives a metal weak moments that the real one lacks, so this one's may not be real."]}, "run_times": {"this_property": ["r²SCAN relaxation in a fixed cell, 3 runs (6 atoms, 11×11×11 k-mesh, spin-polarised): from 11 s (1 step) to 14 s (3 steps) on 16 vCPUs (AMD EPYC), summing to 38 s."]}}